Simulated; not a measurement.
{"formula": "K2Cu3Ge5O14", "space_group": "P-1", "property": "refractive index and optical absorption", "method": {"name": "r²SCAN by independent particles, moved to HSE06's gap, without excitons, local fields, phonons or spin–orbit coupling", "program": "dft", "known_error": "We have no test on magnets, and in our tests on 54 other crystals with direct gaps over 1.2 eV, it missed the refractive index measured below the gap by 3% on average."}, "notes": ["The onsets share the error of HSE06's gap. In our tests on nine magnetic oxides of copper, HSE06's gap was always wider than the measured one, by 1.4 eV on average.", "The remaining notes are on the crystal's structure and ground state.", "r²SCAN can choose the wrong magnetic order, or give one to a crystal that really has none."], "caution": "Some of these results are doubtful; see the notes after them.", "structure": {"cell": {"a": 6.236, "b": 7.182, "c": 7.867, "alpha": 81.12, "beta": 71.03, "gamma": 79.64}, "sites": [["K", "2i", 0.2718, 0.5161, 0.8418], ["Cu", "1a", 0, 0, 0], ["Cu", "2i", 0.3417, 0.0282, 0.6735], ["Ge", "1d", 0.5, 0, 0], ["Ge", "2i", 0.174, 0.7289, 0.3027], ["Ge", "2i", 0.2105, 0.2622, 0.3141], ["O", "2i", 0.055, 0.1855, 0.7819], ["O", "2i", 0.0797, 0.7189, 0.5433], ["O", "2i", 0.2291, 0.1739, 0.1154], ["O", "2i", 0.2698, 0.4972, 0.2338], ["O", "2i", 0.3167, 0.8946, 0.9076], ["O", "2i", 0.3974, 0.1576, 0.4352], ["O", "2i", 0.4282, 0.8272, 0.2182]], "relaxed_in": "r²SCAN", "starting_structure": "a calculated one from the Materials Project"}, "values": {"refractive_index_at_long_wavelengths": 1.75, "electronic_permittivity": 3.05, "refractive_index_at_589_nm": 1.78, "refractive_index_at_589_nm_by_polarisation": {"at 18° from b": 1.7, "at 37° from a": 1.81, "at 43° from c": 1.83}, "birefringence_at_long_wavelengths": 0.11, "birefringence_at_589_nm": 0.129, "abbe_number": 31, "onset_of_direct_absorption_at_1_per_μm_eV": 3.76, "onset_above_band_gap_eV": 0.01, "onset_of_direct_absorption_at_10_per_μm_eV": 4.09, "direct_absorption_at_589_nm_per_μm": 0, "efficiency_of_an_ideal_solar_cell_0.5_μm_thick_by_direct_absorption_percent": 0.4}, "ground_state": {"method": "r²SCAN", "program": "dft", "energy_above_hull_meV_per_atom": 27, "magnetic_order": "antiferromagnetic"}, "notes_on_the_results": {"notes": ["Every transition is moved up by 2.12 eV, which makes the least direct gap 3.75 eV, as in HSE06. That is also its band gap, to within 0.02 eV.", "The transition across r²SCAN's least direct gap is weak: its Kane energy 2|p|²/m is 0.06 eV, as a mean over polarisations. The first transition at that point whose mean Kane energy is 1 eV or more lies 2.77 eV higher.", "Some polarisation reaches 1 per μm at 3.75 eV, and at 3.98 eV all of them do, a spread of 0.23 eV. The first polarisation lies at 39° from c and the last at 24° from b, 83° apart.", "Up to 11 eV, the mean ε₂, smoothed, has peaks of 0.86 at 4.2 eV, 0.94 at 5.5 eV and 1.8 at 7.3 eV.", "The shift exceeds the gap that it corrects, so the strength of the absorption near the edge is uncertain. Where that absorption is strong, the index is uncertain too, even at long wavelengths. In a magnet one shift for all transitions is crude, and those within an ion's own shell, which colour many such crystals, are missing.", "The remaining notes are on the crystal's structure and ground state.", "Without a U, the gap in r²SCAN of a compound with moments on an open d shell can be several times too narrow."]}, "run_times": {"this_property": ["HSE06 single point with band energies (48 atoms, 12 k-points, bands at 6 k-points, spin-polarised): 1.9 min on 32 vCPUs (AMD EPYC).", "r²SCAN single point with independent-particle optics, 2 runs (48 atoms, 72 k-points, spin-polarised): 2.5 min (1 k-point for the optics, 67 empty bands) and 51 min (141 empty bands) on 16 vCPUs (AMD EPYC).", "Together these used 15 vCPU-hours."]}}